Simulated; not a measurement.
{"formula": "Ag3Fe(AsO4)2", "space_group": "C2/m", "property": "magnetic ordering temperature, exchange couplings and magnons", "method": {"name": "r²SCAN+U (U = 2.5 eV on Fe) fit to collinear orders' energies, with a classical Monte Carlo", "program": "The DFT code and UppASD 6.0.2", "known_error": "On oxides and fluorides with a U it was mostly too low, and came within a quarter of the measured ordering temperature for 7 of 9 in our first test but only 1 of 11 in a second, where it gave 0.1 to 2 times the measured one, and it was far too high for a ferromagnetic iodide."}, "notes": ["These values belong to the calculated collinear order, which may well not be the real one, and another order would have others.", "The couplings are from the energies of collinear orders, with the relaxed crystal held. 10 runs were made, in cells of up to 28 atoms. The k-meshes have 24 to 36 points.", "They are fitted to E = −Σ J e·e over pairs of unit vectors, so a positive J favours parallel spins. There are 5 couplings, out to 9.2 Å, which take in those of longer bonds. The fit has no separate term for one bond within that reach. They have as many terms as there are energies, so nothing tests the fit.", "The model leaves out anisotropy, which can hold a collinear order against a small gain.", "The Curie–Weiss temperature is much rougher than an ordering temperature, and can have the wrong sign where couplings compete.", "A coupling's neighbours are the number of such pairs that an atom of its first site has, on average.", "With the same couplings, quantum spins S would have mean-field and Curie–Weiss temperatures (S + 1)/S times as large as these classical ones.", "With a U the couplings and magnons may still be too strong. Classical spins order too low, which can hide that in the temperature.", "The remaining notes are on the crystal's structure and ground state.", "In our tests on oxides, the gap in r²SCAN with a U missed measured ones by 0.5 eV on average, and was about as often too wide as too narrow.", "r²SCAN+U can choose the wrong magnetic order, or give one to a crystal that really has none."], "caution": "Some of these results are doubtful; see the notes after them.", "values": {"neel_temperature_K": 5.9, "mean_field_temperature_K": 35, "curie_weiss_temperature_K": -41, "model_keeps_the_order": false, "magnon_bandwidth_meV": null, "mean_spins_with_what_they_induce_μB": {"Fe": 5.0}, "chief_couplings": [{"pair": "Fe–Fe", "distance_Å": 5.22, "neighbours": 4, "spins": "half opposed", "J_meV": -0.35}, {"pair": "Fe–Fe", "distance_Å": 5.58, "neighbours": 2, "spins": "opposed", "J_meV": -4.45}, {"pair": "Fe–Fe", "distance_Å": 7.3, "neighbours": 2, "spins": "parallel", "J_meV": 0.04}, {"pair": "Fe–Fe", "distance_Å": 8.72, "neighbours": 4, "spins": "half opposed", "J_meV": -0.05}, {"pair": "Fe–Fe", "distance_Å": 9.19, "neighbours": 4, "spins": "opposed", "J_meV": -0.02}]}, "structure": {"cell": {"a": 8.837, "b": 5.576, "c": 7.3, "beta": 93.97}, "sites": [["Ag", "2a", 0, 0, 0], ["Ag", "4i", 0.3271, 0, 0.8154], ["Fe", "2c", 0, 0, 0.5], ["As", "4i", 0.3421, 0, 0.3039], ["O", "4i", 0.227, 0, 0.478], ["O", "4i", 0.2414, 0, 0.0998], ["O", "8j", 0.0386, 0.2581, 0.6934]], "relaxed_in": "r²SCAN+U (U = 2.5 eV on Fe)", "starting_structure": "a calculated one, made by putting other elements into a structure from the Materials Project or the Crystallography Open Database and relaxing it with the learned potential PET-OMat"}, "ground_state": {"method": "r²SCAN+U", "program": "dft", "energy_above_hull_meV_per_atom": 6, "magnetic_order": "antiferromagnetic"}, "notes_on_the_results": {"notes": ["All of one atom's couplings add up to: Fe +9.06 meV. In such a sum each counts as positive where it favours this order. In the model, parallel spins lie 9.8 meV per spin above this order, with the structure held.", "Cooled in UppASD, the model ends in a spiral or canted state, 0.02 meV per spin below this order. That gain is 0.3% of the cooled state's energy. In that state the Fe–Fe pairs at 5.22 Å that are parallel in this order have a mean cosine of 0.00, and the Fe–Fe pairs at 5.22 Å that are opposed in this order have a mean cosine of −0.06.", "In a classical Monte Carlo (UppASD) the cooled state orders at 5.9 K, against 35 K in mean field. That state isn't the collinear order that was calculated, but is nearly level with it and has no net moment either, so its temperatures are taken for the crystal's. In one direction its order has next to no stiffness, since its layers or chains are hardly coupled or since couplings cancel, and a lone layer or chain of such spins never quite orders. So the Monte Carlo's figure is only an estimate: the temperature at which the order spreads across the finite sample that was simulated, or across one of its layers. Whether and where the real crystal orders would depend on its anisotropy and on quantum fluctuations, which are left out."]}, "run_times": {"this_property": ["r²SCAN+U single point, 4 runs (28 atoms, spin-polarised): from 10 s to 19 s (both of those: 30 k-points) on 16 vCPUs (AMD EPYC), summing to 63 s.", "r²SCAN+U single point, 6 runs (28 atoms, 24 k-points, spin-polarised): 28 to 78 s each on 4 vCPUs, summing to 4.0 min.", "UppASD, classical Heisenberg Monte Carlo temperature scan with the model's ground state and spin waves (2 spins and 16 couplings per cell, supercells of some thousands of spins): 35 s on 16 vCPUs (AMD EPYC).", "Together these used 42 vCPU-minutes."]}}